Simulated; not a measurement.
{"formula": "Tl3Pu2Br8", "space_group": "C2/m", "property": "magnetic ground state among collinear orders", "method": {"name": "r²SCAN+U (U = 1 eV on Pu)", "program": "dft", "known_error": "Our tests don't give its error for the magnetic order of a compound of Np or Pu, and it can choose the wrong order, or give one to a crystal that really has none."}, "notes": ["The moments are spins alone, and a site's is that within a sphere whose radius is about 0.4 of its atom's shortest bond.", "The values with spin–orbit coupling rest on a further run, with no atom moved and the spins started along c. All the others leave it out. A small change in an actinide's spin doesn't show that the coupling matters little.", "The polarisation is averaged over about 0.1 eV.", "The moments on plutonium are the spins alone, without the orbital moment, which opposes the spin and is usually as large or larger. The real moments on plutonium, and their order, may be quite different, and in many such metals they vanish. With five 5f electrons plutonium's real moment is about 1 μB at most, and with six it is zero, so a larger spin here doesn't mean a larger real moment."], "caution": "Some of these results are doubtful; see the notes after them.", "structure": {"cell": {"a": 16.511, "b": 9.053, "c": 7.216, "beta": 107.87}, "sites": [["Tl", "2a", 0, 0, 0], ["Tl", "4h", 0, 0.2588, 0.5], ["Pu", "4i", 0.2538, 0, 0.5162], ["Br", "4i", 0.1348, 0, 0.7452], ["Br", "4i", 0.3631, 0, 0.27], ["Br", "8j", 0.1483, 0.2395, 0.2666]], "relaxed_in": "r²SCAN+U (U = 1 eV on Pu)", "starting_structure": "a calculated one from the Alexandria database"}, "values": {"magnetic_order": "ferromagnetic", "kind_of_order_is_decided_in_this_method": false, "net_moment_μB_per_formula_unit": 11.0, "magnetisation_T": 0.25, "site_moments_μB": {"Pu": 5.19}, "spin_polarisation_at_fermi_level_percent": 100, "whole_band_gap_of_the_insulating_spin_eV": 3.53, "with_spin_orbit": {"sizes_of_spin_moments_μB": {"Pu": 5.03}, "net_spin_moment_μB_per_formula_unit": 10.73}, "without_it_on_the_same_k_points": {"sizes_of_spin_moments_μB": {"Pu": 5.19}, "net_spin_moment_μB_per_formula_unit": 11.0}, "list_of_orders": [{"order": "parallel spins", "energy_meV_per_magnetic_atom": 0}, {"order": "spins opposed in none of the Pu–Pu pairs at 4.53 Å, all at 7.22 Å and all at 8.20 Å", "energy_meV_per_magnetic_atom": 0.1}, {"order": "spins opposed in none of the Pu–Pu pairs at 4.53 Å, none at 7.22 Å and all at 8.20 Å", "energy_meV_per_magnetic_atom": 0.3}, {"order": "spins opposed in none of the Pu–Pu pairs at 4.53 Å, all at 7.22 Å and none at 8.20 Å", "energy_meV_per_magnetic_atom": 0.3}, {"order": "spins opposed in all of the Pu–Pu pairs at 4.53 Å, none at 7.22 Å and none at 8.20 Å", "energy_meV_per_magnetic_atom": 38}]}, "ground_state": {"method": "r²SCAN+U", "program": "dft", "energy_above_hull_meV_per_atom": 72}, "notes_on_the_results": {"notes": ["By their coarse meshes of k-points, the list's energies can be several meV off.", "The magnetic order is undecided, since the lowest states are too close to rank with confidence. One of them has opposed spins and no net moment, and the values are for another.", "This is the lowest state found from 12 collinear starts. The list's distances and energies, per Pu, are from rougher runs with fewer k-points, on the structure relaxed from parallel spins. With the full k-points, and relaxed only where that promised a gain, the best other state lies 0.1 meV per Pu higher. The list leaves out further states, from +9.1 up.", "The electrons with a U may settle in several states, and this is the lowest that a search found in this cell.", "It is a half-metal, with its gap in the minority spin.", "The crystal comes out as a metal with its U, which suits insulators: a U favours moments, and an order of charges or orbitals that would open a gap can be missed."]}}